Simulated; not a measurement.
{"series": "Ions by the loss of X from WX2 (X doubly bound), in the gas", "what_changes": "the ligand X", "about": "These values are gathered from the members' own records, and the series may have further members that aren't given here. A pair of members is compared in the methods that have both. The methods disagree on it if two put it in opposite orders, each by more than any stated margin, and it's otherwise too close to tell if one is within that margin. Signs are counted likewise. A percentage is null where the mean size is within the margin. Agreement between methods doesn't show that they're right.", "quantities": [{"quantity": "the threshold at 0 K of dissociative attachment, with the electron on what is lost, in eV", "methods_and_checks": ["A threshold is the least energy that an electron has to bring for the parts at rest, with no barrier or resonance calculated, and a negative one means that the step gives out energy. Single points in PySCF, in a triple-zeta basis with diffuse functions (quadruple zeta for CCSD(T)), on ωB97X-D3(BJ) structures, with a shared spin–orbit shift and, unless the value is vertical, zero-point energy. A member may never have been made. Each ion has the lowest form that any start reached. Other isomers weren't searched for, and may lie lower. Thresholds of attachment aren't checked against measurements."], "members": [{"member": "e⁻ + WO2 → WO + O⁻ (X = O)", "note": "The methods disagree on the spin of WO: the singlet is lower in r²SCAN-D4, by up to 0.03 eV. The relaxed WO is taken as the triplet in every method. In ωB97M-V, WO2 is a mixture of spins (⟨S²⟩ is 0.44, against 0.00 for a pure singlet), and no energy is corrected for that.", "ωB97M-V": 5.09, "PBE0-D3(BJ)": 5.38, "r²SCAN-D4": 5.84, "B2GP-PLYP-D3(BJ)": 5.51, "CCSD(T)": 5.32}, {"member": "e⁻ + WS2 → WS + S⁻ (X = S)", "note": "The methods disagree on the spin of WS: the quintet is lower in PBE0-D3(BJ) and r²SCAN-D4, by up to 0.31 eV. The relaxed WS is taken as the triplet in every method. The methods disagree on the spin of WS: the singlet is lower in r²SCAN-D4, by up to 0.03 eV. The relaxed WS is taken as the triplet in every method. Its own record has more doubts.", "ωB97M-V": 2.87, "PBE0-D3(BJ)": 3.31, "r²SCAN-D4": 3.63, "B2GP-PLYP-D3(BJ)": 3.35, "CCSD(T)": 3.02}, {"member": "e⁻ + W(NtBu)2 → W(NtBu) + NtBu⁻ (X = NtBu, tert-butylimido)", "note": "In ωB97M-V, W(NtBu)2 is a mixture of spins (⟨S²⟩ is 0.27, against 0.00 for a pure singlet), and no energy is corrected for that. In the reference determinant of B2GP-PLYP-D3(BJ), W(NtBu) is a mixture of spins (⟨S²⟩ is 2.31, against 2.00 for a pure triplet), which makes B2GP-PLYP-D3(BJ) less sure.", "ωB97M-V": 4.92, "PBE0-D3(BJ)": 5.12, "r²SCAN-D4": 5.23, "B2GP-PLYP-D3(BJ)": 5.47}], "agreement": {"margin": 0.05, "all methods": {"on_each_member's_sign": {"agree": 3, "disagree": 0}, "on_each_pair's_order": {"agree": 2, "disagree": 0, "too_close_to_tell": 1}}, "PBE0-D3(BJ) against ωB97M-V": {"on_each_member's_sign": {"agree": 3, "disagree": 0}, "on_each_pair's_order": {"agree": 3, "disagree": 0}, "mean_difference": 0.31, "mean_absolute_difference_as_percent_of_the_mean_size": 7.2, "mean_absolute_difference_in_changes_between_members_as_percent_of_their_mean_size": 10.8}, "r²SCAN-D4 against ωB97M-V": {"on_each_member's_sign": {"agree": 3, "disagree": 0}, "on_each_pair's_order": {"agree": 3, "disagree": 0}, "mean_difference": 0.607, "mean_absolute_difference_as_percent_of_the_mean_size": 14.1, "mean_absolute_difference_in_changes_between_members_as_percent_of_their_mean_size": 20.3}, "B2GP-PLYP-D3(BJ) against ωB97M-V": {"on_each_member's_sign": {"agree": 3, "disagree": 0}, "on_each_pair's_order": {"agree": 2, "disagree": 0, "too_close_to_tell": 1}, "mean_difference": 0.483, "mean_absolute_difference_as_percent_of_the_mean_size": 11.3, "mean_absolute_difference_in_changes_between_members_as_percent_of_their_mean_size": 5.9}, "CCSD(T) against ωB97M-V": {"on_each_member's_sign": {"agree": 2, "disagree": 0}, "on_each_pair's_order": {"agree": 1, "disagree": 0}, "mean_difference": 0.19, "mean_absolute_difference_as_percent_of_the_mean_size": 4.8, "mean_absolute_difference_in_changes_between_members_as_percent_of_their_mean_size": 3.6}}}, {"quantity": "the threshold at 0 K of dissociative ionisation, in eV", "methods_and_checks": ["A threshold is the least energy that an electron has to bring for the parts at rest, with no barrier or resonance calculated, and a negative one means that the step gives out energy. Single points in PySCF, in a triple-zeta basis with diffuse functions (quadruple zeta for CCSD(T)), on ωB97X-D3(BJ) structures, with a shared spin–orbit shift and, unless the value is vertical, zero-point energy. A member may never have been made. Each ion has the lowest form that any start reached. Other isomers weren't searched for, and may lie lower. The check that follows covers only the members that are marked as within it. On 16 measured thresholds of dissociative ionisation (of halomethanes, three hydrides and three carbonyls), ωB97M-V is off by a mean of 0.25 eV (2.1%), which passes the limit of 3% that was set beforehand, as do its trends."], "members": [{"member": "e⁻ + WO2 → WO⁺ + O + 2 e⁻ (X = O)", "note": "CCSD(T) is unsure, since its triples move it by 0.71 eV for this value. In ωB97M-V, WO2 is a mixture of spins (⟨S²⟩ is 0.44, against 0.00 for a pure singlet), and no energy is corrected for that.", "ωB97M-V": 14.63, "PBE0-D3(BJ)": 14.49, "r²SCAN-D4": 14.91, "B2GP-PLYP-D3(BJ)": 14.77, "CCSD(T)": 14.68}, {"member": "e⁻ + WS2 → WS⁺ + S + 2 e⁻ (X = S)", "note": "The singlet of WS2 lies too close to its triplet to be sure of its spin. In the reference determinant of B2GP-PLYP-D3(BJ), WS⁺ is a mixture of spins (⟨S²⟩ is 4.07, against 3.75 for a pure quartet), which makes B2GP-PLYP-D3(BJ) less sure.", "ωB97M-V": 12.63, "PBE0-D3(BJ)": 12.68, "r²SCAN-D4": 12.91, "B2GP-PLYP-D3(BJ)": 12.88, "CCSD(T)": 12.6}, {"member": "e⁻ + W(NtBu)2 → W(NtBu)⁺ + NtBu + 2 e⁻ (X = NtBu, tert-butylimido)", "note": "In ωB97M-V, W(NtBu)2 is a mixture of spins (⟨S²⟩ is 0.27, against 0.00 for a pure singlet), and no energy is corrected for that.", "ωB97M-V": 11.93, "PBE0-D3(BJ)": 11.68, "r²SCAN-D4": 11.74, "B2GP-PLYP-D3(BJ)": 12.32}], "agreement": {"margin": 0.05, "all methods": {"on_each_member's_sign": {"agree": 3, "disagree": 0}, "on_each_pair's_order": {"agree": 3, "disagree": 0}}, "PBE0-D3(BJ) against ωB97M-V": {"on_each_member's_sign": {"agree": 3, "disagree": 0}, "on_each_pair's_order": {"agree": 3, "disagree": 0}, "mean_difference": -0.113, "mean_absolute_difference_as_percent_of_the_mean_size": 1.1, "mean_absolute_difference_in_changes_between_members_as_percent_of_their_mean_size": 11.1}, "r²SCAN-D4 against ωB97M-V": {"on_each_member's_sign": {"agree": 3, "disagree": 0}, "on_each_pair's_order": {"agree": 3, "disagree": 0}, "mean_difference": 0.123, "mean_absolute_difference_as_percent_of_the_mean_size": 1.9, "mean_absolute_difference_in_changes_between_members_as_percent_of_their_mean_size": 17.4}, "B2GP-PLYP-D3(BJ) against ωB97M-V": {"on_each_member's_sign": {"agree": 3, "disagree": 0}, "on_each_pair's_order": {"agree": 3, "disagree": 0}, "mean_difference": 0.26, "mean_absolute_difference_as_percent_of_the_mean_size": 2.0, "mean_absolute_difference_in_changes_between_members_as_percent_of_their_mean_size": 9.3}, "CCSD(T) against ωB97M-V": {"on_each_member's_sign": {"agree": 2, "disagree": 0}, "on_each_pair's_order": {"agree": 1, "disagree": 0}, "mean_difference": 0.01, "mean_absolute_difference_as_percent_of_the_mean_size": 0.3, "mean_absolute_difference_in_changes_between_members_as_percent_of_their_mean_size": 4.0}}}, {"quantity": "the threshold at 0 K of dissociative attachment, with the electron on what remains, in eV", "methods_and_checks": ["A threshold is the least energy that an electron has to bring for the parts at rest, with no barrier or resonance calculated, and a negative one means that the step gives out energy. Single points in PySCF, in a triple-zeta basis with diffuse functions (quadruple zeta for CCSD(T)), on ωB97X-D3(BJ) structures, with a shared spin–orbit shift and, unless the value is vertical, zero-point energy. A member may never have been made. Each ion has the lowest form that any start reached. Other isomers weren't searched for, and may lie lower. Thresholds of attachment aren't checked against measurements."], "members": [{"member": "e⁻ + WO2 → WO⁻ + O (X = O)", "note": "In ωB97M-V, WO2 is a mixture of spins (⟨S²⟩ is 0.44, against 0.00 for a pure singlet), and no energy is corrected for that.", "ωB97M-V": 5.57, "PBE0-D3(BJ)": 5.7, "r²SCAN-D4": 6.16, "B2GP-PLYP-D3(BJ)": 6.05, "CCSD(T)": 5.78}, {"member": "e⁻ + WS2 → WS⁻ + S (X = S)", "note": "The methods disagree on the spin of WS⁻: the sextet is lower in PBE0-D3(BJ) and r²SCAN-D4, by up to 0.14 eV. The relaxed WS⁻ is taken as the quartet in every method. The singlet of WS2 lies too close to its triplet to be sure of its spin. Its own record has more doubts.", "ωB97M-V": 3.4, "PBE0-D3(BJ)": 3.75, "r²SCAN-D4": 4.04, "B2GP-PLYP-D3(BJ)": 3.96, "CCSD(T)": 3.53}, {"member": "e⁻ + W(NtBu)2 → W(NtBu)⁻ + NtBu (X = NtBu, tert-butylimido)", "note": "In ωB97M-V, W(NtBu)2 is a mixture of spins (⟨S²⟩ is 0.27, against 0.00 for a pure singlet), and no energy is corrected for that.", "ωB97M-V": 4.62, "PBE0-D3(BJ)": 4.72, "r²SCAN-D4": 4.8, "B2GP-PLYP-D3(BJ)": 5.26}], "agreement": {"margin": 0.05, "all methods": {"on_each_member's_sign": {"agree": 3, "disagree": 0}, "on_each_pair's_order": {"agree": 3, "disagree": 0}}, "PBE0-D3(BJ) against ωB97M-V": {"on_each_member's_sign": {"agree": 3, "disagree": 0}, "on_each_pair's_order": {"agree": 3, "disagree": 0}, "mean_difference": 0.193, "mean_absolute_difference_as_percent_of_the_mean_size": 4.3, "mean_absolute_difference_in_changes_between_members_as_percent_of_their_mean_size": 11.5}, "r²SCAN-D4 against ωB97M-V": {"on_each_member's_sign": {"agree": 3, "disagree": 0}, "on_each_pair's_order": {"agree": 3, "disagree": 0}, "mean_difference": 0.47, "mean_absolute_difference_as_percent_of_the_mean_size": 10.4, "mean_absolute_difference_in_changes_between_members_as_percent_of_their_mean_size": 21.2}, "B2GP-PLYP-D3(BJ) against ωB97M-V": {"on_each_member's_sign": {"agree": 3, "disagree": 0}, "on_each_pair's_order": {"agree": 3, "disagree": 0}, "mean_difference": 0.56, "mean_absolute_difference_as_percent_of_the_mean_size": 12.4, "mean_absolute_difference_in_changes_between_members_as_percent_of_their_mean_size": 7.4}, "CCSD(T) against ωB97M-V": {"on_each_member's_sign": {"agree": 2, "disagree": 0}, "on_each_pair's_order": {"agree": 1, "disagree": 0}, "mean_difference": 0.17, "mean_absolute_difference_as_percent_of_the_mean_size": 3.8, "mean_absolute_difference_in_changes_between_members_as_percent_of_their_mean_size": 3.7}}}]}